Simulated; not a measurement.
{"formula": "Ag4SCl2", "space_group": "P2_1/m", "property": "effective masses", "method": {"name": "r²SCAN+rVV10 without spin–orbit coupling or phonons, as the bare bands' conductivity masses, averaged over each edge's carriers at 300 K", "program": "The DFT code and BoltzTraP2 26.3.1"}, "notes": ["The layers lie in the ab plane.", "By the lengths of its bonds it only just counts as layered, so the mass within its layers needn't be that of separate sheets.", "A carrier's mass is the harmonic mean over directions.", "The distance to the next band is the least at one k-point, among the states within 0.1 eV of the edge.", "Coordinates of k are in the reciprocal axes of the conventional cell.", "The remaining notes are on the crystal's structure and ground state.", "r²SCAN+rVV10 puts Cu's and Ag's filled d levels too high, so such a compound's gap is typically 0.6 to 1.1 eV too narrow, and can close."], "caution": "Some of these results are doubtful; see the notes after them.", "structure": {"cell": {"a": 5.708, "b": 6.238, "c": 8.944, "beta": 106.23}, "sites": [["Ag", "2e", -0.076, 0.25, 0.1224], ["Ag", "2e", 0.4512, 0.25, 0.1763], ["Ag", "4f", 0.2014, 0.4859, 0.3921], ["S", "2e", 0.8375, 0.25, 0.3724], ["Cl", "2e", 0.1416, 0.25, 0.9234], ["Cl", "2e", 0.5173, 0.25, 0.6801]], "relaxed_in": "r²SCAN+rVV10", "starting_structure": "a calculated one from the Alexandria database"}, "values": {"electron_mass_mₑ": 0.46, "electron_masses_by_direction_mₑ": {"along a": 0.31, "along b": 0.47, "normal to the ab plane": 0.86}, "electron_mass_within_layers_mₑ": 0.38, "electron_density_of_states_mass_mₑ": 0.48, "effective_density_of_conduction_states_at_300_K_per_cm3": 8.4e+18, "conduction_bottom_at": "Γ", "distance_to_the_next_conduction_band_eV": 0.72, "hole_mass_mₑ": 1.7, "hole_masses_by_direction_mₑ": {"along b": 0.84, "along a": 2.0, "normal to the ab plane": 14}, "hole_mass_within_layers_mₑ": 1.2, "hole_density_of_states_mass_mₑ": 3.0, "effective_density_of_valence_states_at_300_K_per_cm3": 1.3e+20, "valence_top_at": "zone-boundary point k = (0.5, 0, −0.5)", "distance_to_the_next_valence_band_eV": 0.58}, "ground_state": {"method": "r²SCAN+rVV10", "program": "dft", "energy_above_hull_meV_per_atom": 74, "magnetic_order": "none"}, "notes_on_the_results": {"notes": ["The gap of these bands, 0.97 eV, is well under HSE06's with spin–orbit coupling, 1.62, so their edges may be other states than the real ones, or have other shapes.", "The remaining notes are on the crystal's structure and ground state.", "The crystal's relaxation moved far from the starting structure."], "on_the_method": {"known_error": "These bands' gap is far from HSE06's, which our tests don't cover, and a light band's mass can then be off by a factor of two or more."}}, "run_times": {"this_property": ["r²SCAN+rVV10 single point with band energies, 6 runs (14 atoms, 72 k-points): from 10 s (bands at 63 k-points) to 51 s (bands at 292 k-points) on 16 vCPUs (Intel Xeon), summing to 2.5 min.", "r²SCAN+rVV10 single point with band energies (14 atoms, 72 k-points, bands at 1 k-point): 18 s on 4 vCPUs (Intel Xeon).", "BoltzTraP2, band interpolation and Boltzmann transport (14 atoms, 3 bands, 664 irreducible k-points): 23 s on 4 vCPUs (Intel Xeon).", "Together these used 43 vCPU-minutes."]}}